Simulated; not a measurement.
{"formula": "V2Rh3Ir3", "space_group": "Pmmm", "property": "Mössbauer parameters", "of": {"nucleus": "193Ir"}, "method": {"name": "r²SCAN", "program": "dft", "known_error": "These runs use's own PAW data, which differ from the ground state's."}, "notes": ["Spin–orbit coupling is left out, which can move the gradients at and beside Ir. In our tests it moved some heavy elements' by next to nothing, and Bi's in Bi₂Se₃ by over half.", "Where the asymmetry is near 1, the signs and Vzz's axis say little."], "structure": {"cell": {"a": 3.773, "b": 3.79, "c": 7.622}, "sites": [["V", "2q", 0, 0, 0.2501], ["Rh", "1b", 0.5, 0, 0], ["Rh", "1e", 0, 0.5, 0], ["Rh", "1g", 0, 0.5, 0.5], ["Ir", "1d", 0.5, 0, 0.5], ["Ir", "2t", 0.5, 0.5, 0.2499]], "relaxed_in": "r²SCAN", "starting_structure": "a calculated one from the Alexandria database"}, "values": {"sites": {"Ir1": {"isomer_shift_mm_per_s": 0.92, "quadrupole_splitting_mm_per_s": 0.9, "Vzz_1e21_V_per_m2": 5.17, "asymmetry": 0.89, "Vzz_axis": "along a"}, "Ir2": {"isomer_shift_mm_per_s": 1.01, "quadrupole_splitting_mm_per_s": -0.9, "Vzz_1e21_V_per_m2": -5.68, "asymmetry": 0.4, "Vzz_axis": "along c"}}, "mean_isomer_shift_mm_per_s": 0.98}, "ground_state": {"method": "r²SCAN", "program": "dft", "energy_above_hull_meV_per_atom": 8, "magnetic_order": "none"}, "notes_on_the_results": {"notes": ["The parameters are for atoms at rest. Velocities are for the γ ray of 73 keV. The splitting has the sign of eQVzz, for the ground level's tabulated quadrupole moment Q of +751 mb (Stone, IAEA, INDC(NDS)-0833, 2021). A site's number counts its element's sites in the structure's order.", "By Löwdin's projections in the DFT code, Ir1's d orbitals hold 7.88 electrons, and dxy + dx²−y² − (dxz + dyz)/2 − dz² is −0.04, with z along the axis of Vzz; Ir2's d orbitals hold 7.89 electrons, and dxy + dx²−y² − (dxz + dyz)/2 − dz² is +0.01, with z along the axis of Vzz. These counts move charge from anions to cations, so they compare only between sites with like neighbours, and to about 0.03 electron. A positive imbalance makes Vzz more positive, but uneven p orbitals, which aren't counted, often outweigh it.", "The isomer shift is against Ir metal, from the density at the nucleus by a straight line that is fitted to the measured shifts of 7 sites. So few sites make the known error itself unsure, and five of them are complex ions, which we calculated in salts of our own choice."]}, "run_times": {"this_property": ["r²SCAN single point with electric field gradients (8 atoms, 3,600 k-points): 66 s on 4 vCPUs (Intel Xeon).", "r²SCAN single point with electric field gradients on a coarser k-mesh as a check (8 atoms, 1,690 k-points): 60 s on 4 vCPUs (Intel Xeon).", "r²SCAN single point (8 atoms, 800 k-points): 51 s on 4 vCPUs (Intel Xeon).", "Together these used 12 vCPU-minutes."]}}